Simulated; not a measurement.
{"formula": "Zr3Fe7B2", "space_group": "R-3m", "property": "relaxed structure and formation energy", "method": {"name": "r²SCAN", "program": "dft", "known_error": "On magnetic metals in our tests, it missed measured formation enthalpies by 0.08 eV per atom and volumes by 2% on average. Its competing phases and elements may have used any of our builds. Put on one zero, their energies agreed within 0.13 meV per atom in nine of ten, but about one magnetic run in fifty ended in another state."}, "notes": ["A learned potential took the relaxation's first steps, and DFT finished it. No distortion of lower symmetry was looked for, except any that an order of spins or orbitals brings, so the crystal may be unstable against one.", "The hull is built from a list of measured and predicted phases of these elements, in the same method. Most of those were relaxed by a learned potential and then loosely by DFT, which in a few left the potential's cell as it was.", "In our tests the cohesive energies of 22 transition metals missed by 0.4 eV per atom on average, and a compound carries its elements' errors in proportion.", "The states at the Fermi level are averaged over about 0.1 eV.", "A label such as Zr1 counts that element's sites, in the structure's order.", "The formation energy is relative to ω-Zr (lower in r²SCAN than its usual form), ferromagnetic bcc Fe and α-rhombohedral B.", "Our list of phases has no other structure of this formula, so none was compared.", "r²SCAN puts the magnetic metals Cr, Fe and Co too low in energy beside many of their compounds, so one that has been made can seem unstable, most of all where that element is among its competing phases. In our tests, the formation energies of CoSb, Co₂P, Zr₂Co, HfCo₂, FeGe, FeSi and Cr₃Si lay about 0.1 to 0.2 eV per atom above measured ones, but those of Pt's alloys with Cr or Fe (CrPt₃, FePt, FePt₃ and Fe₃Pt) lay about as far below.", "r²SCAN can give a metal moments that are too large, or that the real one lacks, and can choose the wrong order."], "structure": {"cell": {"a": 4.997, "c": 21.504}, "sites": [["Zr", "3a", 0, 0, 0], ["Zr", "6c", 0, 0, 0.1431], ["Fe", "3b", 0, 0, 0.5], ["Fe", "18h", 0.1672, 0.8328, 0.4053], ["B", "6c", 0, 0, 0.3325]], "relaxed_in": "r²SCAN", "before_relaxation": {"source": "a calculated one from the Alexandria database", "space_group": "R-3m", "cell": {"a": 4.951, "c": 21.224}, "sites": [["Zr", "3a", 0, 0, 0], ["Zr", "6c", 0, 0, 0.1432], ["Fe", "3b", 0, 0, 0.5], ["Fe", "18h", 0.1666, 0.8334, 0.4052], ["B", "6c", 0, 0, 0.3331]]}}, "values": {"formation_energy_eV_per_atom": -0.262, "energy_above_hull_meV_per_atom": 110, "cohesive_energy_eV_per_atom": 5.44, "band_gap_eV": 0.0, "states_at_fermi_level_per_eV_per_atom": 0.72, "unenhanced_sommerfeld_coefficient_mJ_per_K2_per_mol_of_atoms": 1.71, "density_g_per_cm3": 7.35, "volume_Å3_per_atom": 12.92, "magnetic_order": "antiferromagnetic", "kind_of_order_is_decided_in_this_method": true, "net_moment_μB_per_formula_unit": 0.0, "dimensions_of_bonding": 3, "is_polar": false, "nearest_neighbours_Å": {"Fe–B": 2.1, "Fe–Fe": 2.49, "Zr–B": 2.88, "Zr–Fe": 2.92}, "neighbours": {"Zr1": "6 B at 2.88 Å, 12 Fe at 2.94 Å and 2 Zr at 3.08 Å", "Zr2": "12 Fe (3 at 2.92 and 9 at 2.93 Å) and 4 Zr (3 at 3.06 and 1 at 3.08 Å)", "Fe1": "6 Fe at 2.50 Å and 6 Zr at 2.93 Å [icosahedron]", "Fe2": "2 B at 2.10 and 2.13 Å (86° apart), 5 Fe (2 at 2.49, 1 at 2.50 and 2 at 2.51 Å) and 5 Zr (1 at 2.92, 2 at 2.93 and 2 at 2.94 Å)", "B": "6 Fe (3 at 2.10 and 3 at 2.13 Å) and 3 Zr at 2.88 Å [BFe₆Zr₃ tricapped trigonal prism]"}, "lowest_mixture_of_other_formulas": [{"formula": "ZrFe5", "space_group": "F-43m", "share_of_atoms": 0.5, "formation_energy_eV_per_atom": -0.113, "structure_is_by_analogy": true}, {"formula": "ZrB2", "space_group": "P6/mmm", "share_of_atoms": 0.25, "formation_energy_eV_per_atom": -1.063, "structure_is_from": "the Materials Project"}, {"formula": "ZrFe2", "space_group": "Fd-3m", "share_of_atoms": 0.25, "formation_energy_eV_per_atom": -0.199, "structure_is_from": "the Materials Project"}], "energy_above_that_mixture_meV_per_atom": 110}, "notes_on_the_results": {"notes": ["The relaxed crystal is itself among the listed phases, one from Alexandria."]}, "run_times": {"relaxation_and_ground_state": ["The learned potential PET-OMat, first guess at the structure, which DFT may not use (12 atoms): 7 s on 4 vCPUs (AMD EPYC).", "r²SCAN single point, 3 runs (12 atoms, spin-polarised): from 27 s to 33 s (both of those: 196 k-points, light settings) on 4 vCPUs (AMD EPYC), summing to 88 s.", "r²SCAN relaxation, 5 runs (spin-polarised): from 16 s (12 atoms, 256 k-points, 6 steps) to 56 s (12 atoms, 600 k-points, 4 steps) on 16 vCPUs (AMD EPYC), summing to 3.0 min.", "r²SCAN single point, 7 runs (12 atoms, light settings): from 9 s (196 k-points) to 22 s (196 k-points, spin-polarised) on 4 vCPUs (AMD EPYC), summing to 2.0 min.", "r²SCAN single point, 18 runs (spin-polarised): from 11 s (24 atoms, 98 k-points, light settings) to 2.5 min (12 atoms, 196 k-points, light settings) on 16 vCPUs (AMD EPYC), summing to 7.9 min.", "r²SCAN single point with band energies (24 atoms, 392 k-points, bands at 88 k-points, spin-polarised): 62 s on 16 vCPUs (AMD EPYC).", "Together these used 3.4 vCPU-hours."]}}